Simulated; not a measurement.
{"material": "amorphous SiO₂/largely crystalline HfO₂ with an oxide layer of 50% Mg and 50% Nb, at 10.9×10¹⁴ cations/cm²", "family": "thinner and thicker dipole layers between amorphous silica and largely crystalline hafnia", "design": {"dopant": "Mg", "codopant": "Nb", "share": 50, "cations": 12}, "added_cations_1e14_per_cm2": {"Mg": 5.44, "Nb": 5.44}, "method": "Learned potentials made this structure. NEP89 quenched the two films, and PET-MAD relaxed them, and then, with every mass set to 25 u, melted the middle of the stack at 5000 K, held it at 3200 K for 4.5 ps, cooled it to 1400 K in 9 ps and then to 100 K, and relaxed it. r²SCAN at 500 eV (PAW, Γ point, dipole correction) then relaxed it for up to 12 steps, towards 0.12 eV/Å. Atoms tagged 0 stayed where the potentials put them, and those tagged 2 moved as one body. The undoped stacks' and crystalline oxides' values were calculated beforehand in the DFT code, with the same PAW files. A threshold shift is the vacuum step of a blank, which is the same stack with a layer of HfO₂, less this stack's. The blank's layer has as many cations as this one. What HSE06 adds to the blank is taken from a blank with eight. No cell was tested for whether bonds still join the silica to the hafnia.", "check_against_measurements": "At this dose the method failed its check. With La, Al and Y, mean shifts from the blank were 0.37 V off, where predicting no shift gives 0.29, though the three came out in the measured order. From the stack with no layer, which wasn't the check's zero, they were 0.20 V off. The measured values were interpolated or scaled from other doses, and the other elements and quantities are unchecked at this one. Measured with Mg alone, in other stacks: −0.2 V (Ritzenthaler et al., ICICDT 2015) and −0.5 V (Sato et al., VLSI Symposium 2008), both at unknown doses. No measured shift was compared for Nb.", "limits": "There is no silicon channel, gate metal or fixed charge, and the layer was put at the interface by hand. The potentials have no explicit long-range electrostatics. PET-MAD's energies favour large dipoles more than r²SCAN's do, so it probably exaggerates differences between layers. The slab's free faces can set its gap. The melt's height is fixed by an assumed volume for each oxide, which the added thickness mostly repeats.", "note": "This is one small glass. Its step scatters from glass to glass by 0.6 to 1.2 V, depending on the layer, so only the mean of many is a prediction. A state's shares are as the DFT code divides it among the atoms, and another division would give other shares.", "zero_of_the_shifts": "The blank only adds HfO₂ to HfO₂, which should shift nothing, yet its vacuum step lies 0.41 ± 0.05 V from that of the stack with no layer, for an unknown cause. So the zero of these shifts is unsure by about that much, and those from the blank were mostly more negative than the measured ones. This layer's mean shift is negative from the blank and positive from the stack with no layer, so the calculation doesn't show which way it moves a threshold.", "threshold_shift_of_all_cells_V": {"mean": -0.16, "standard_error": 0.075, "cells": 128, "mean_from_the_stack_with_no_layer": 0.25}, "r2SCAN": {"vacuum_step_hafnia_less_silica_eV": -1.053, "slab_gap_eV": 3.995, "highest_filled_state_shares": {"Si": 0.0, "O": 0.95, "Hf": 0.05, "Mg": 0.0, "Nb": 0.0}, "lowest_empty_state_shares": {"Si": 0.01, "O": 0.31, "Hf": 0.03, "Mg": 0.01, "Nb": 0.64}, "threshold_shift_V": -1.175, "largest_force_left_eV_per_angstrom": 0.088, "dopants": {"Mg": {"effective_coordination_number": 4.27, "oxygen_bond_angstrom": 1.991, "share_of_its_oxygens_on_Si": 0.44, "share_of_its_oxygens_on_Hf": 0.44}, "Nb": {"effective_coordination_number": 4.33, "oxygen_bond_angstrom": 1.897, "share_of_its_oxygens_on_Si": 0.41, "share_of_its_oxygens_on_Hf": 0.33}}, "Si_O_Si_bridges": 42, "oxygens_on_one_Si": 14, "O_O_bonds": 0}, "structure_from_the_learned_potentials": {"cell_angstrom": [10.5, 10.5, 30.0], "elements": "Si O O O O O O Si O Si O O Si O Si Si O O O O O O O Si O Si Si Si O Si O O Si O Si O O O Si Si O O O O O O Si Si O O O O O O Si Si O O O O O Si Si O O O O Si O Si O Si O Hf Hf O Hf Hf Hf O O Hf Hf O O Hf Hf O Hf O O O O O O O Hf O Hf Hf O O O Hf O O O O O O Hf O O Hf O O O Hf O O O Hf O O O Hf O Hf O O O O O O O Hf Hf O Hf Hf O O O O O Mg O O O Nb Nb O O O O O O Mg O O Nb O O O Mg Nb Mg Mg O O O Nb O Mg O O Nb", "tags": "000101010101000101100110101010011100000101101001111000110010110010111110122221212221221211212122211112212211221111111222222112211121212112212111111111111111111111111111111111111", "positions_angstrom": [[4.192, 7.309, 6.204], [10.113, 2.678, 6.88], [5.676, 0.878, 5.082], [4.389, 2.666, 9.816], [7.445, 2.252, 6.588], [6.394, 2.3, 11.256], [2.158, 2.069, 6.359], [4.62, 9.293, 11.571], [2.629, 6.923, 5.977], [2.404, 2.961, 12.706], [1.363, 6.406, 8.305], [4.813, 6.032, 9.847], [7.486, 5.762, 8.539], [6.693, 7.176, 8.426], [5.198, 10.013, 5.901], [7.825, 0.375, 9.48], [8.448, 8.192, 6.338], [7.524, 4.979, 9.94], [7.846, 5.767, 14.784], [10.499, 6.681, 5.937], [5.989, 3.708, 5.214], [2.146, 2.267, 11.205], [2.82, 4.59, 10.134], [3.377, 1.341, 7.154], [1.132, 7.492, 13.218], [1.363, 6.176, 6.677], [8.168, 4.542, 13.767], [5.959, 2.256, 5.965], [2.915, 5.608, 16.547], [1.162, 3.162, 7.04], [6.44, 9.789, 6.923], [4.369, 0.511, 17.01], [1.554, 5.559, 9.678], [8.095, 0.292, 11.044], [8.837, 1.728, 7.185], [5.156, 6.067, 5.845], [8.263, 9.516, 8.741], [6.666, 4.734, 7.585], [5.213, 7.354, 9.042], [5.028, 3.912, 13.399], [4.788, 8.552, 5.298], [1.222, 2.638, 17.142], [2.206, 4.575, 12.55], [4.737, 2.256, 7.065], [6.237, 0.71, 9.226], [1.644, 3.34, 8.596], [6.424, 5.077, 5.991], [7.762, 1.583, 11.996], [1.414, 2.594, 13.966], [2.626, 4.348, 19.338], [8.55, 8.867, 13.949], [8.926, 6.031, 7.855], [8.643, 1.626, 8.793], [3.774, 10.405, 6.571], [5.338, 1.428, 10.358], [4.294, 4.728, 16.422], [4.245, 7.67, 7.802], [7.83, 5.786, 5.49], [4.946, 8.555, 10.157], [1.404, 4.589, 6.354], [4.737, 4.704, 11.991], [2.725, 7.859, 13.381], [8.938, 6.659, 6.345], [8.978, 0.225, 6.573], [9.093, 5.278, 12.609], [2.813, 1.052, 8.652], [3.644, 6.664, 12.802], [2.693, 2.515, 9.663], [4.508, 0.383, 11.217], [3.269, 5.543, 11.633], [4.194, 3.384, 17.293], [8.029, 9.513, 7.13], [3.97, 2.656, 13.193], [9.622, 1.538, 24.491], [4.374, 9.371, 23.39], [0.875, 7.932, 24.914], [6.123, 1.536, 24.492], [7.702, 3.338, 18.566], [9.622, 6.787, 24.49], [4.378, 9.644, 21.254], [2.624, 8.255, 23.098], [7.872, 9.374, 23.393], [2.623, 6.784, 24.487], [0.819, 1.687, 20.792], [0.87, 5.492, 24.857], [0.873, 4.121, 23.388], [9.808, 5.669, 20.793], [7.868, 5.494, 24.863], [2.602, 0.52, 20.78], [0.862, 9.66, 21.289], [7.874, 2.686, 24.917], [8.007, 4.87, 17.398], [6.123, 3.007, 23.102], [4.379, 1.696, 21.021], [7.874, 7.936, 24.918], [4.372, 7.932, 24.916], [7.872, 4.124, 23.391], [4.139, 8.216, 17.508], [7.918, 8.641, 19.148], [6.123, 0.6, 20.799], [6.672, 3.878, 13.426], [2.623, 3.004, 23.096], [4.371, 2.683, 24.916], [4.339, 8.367, 19.594], [7.868, 0.245, 24.866], [9.611, 0.285, 22.906], [9.758, 1.454, 15.919], [5.855, 9.835, 19.128], [0.875, 2.683, 24.915], [2.618, 0.28, 22.905], [2.62, 5.752, 20.785], [7.933, 4.877, 21.113], [9.428, 7.349, 19.693], [0.922, 3.113, 19.294], [9.928, 9.888, 19.163], [4.374, 4.388, 21.246], [0.957, 6.922, 21.089], [0.874, 9.371, 23.389], [9.622, 8.259, 23.102], [6.118, 0.284, 22.906], [0.87, 0.242, 24.858], [4.373, 4.122, 23.389], [2.62, 5.53, 22.904], [8.264, 7.447, 17.342], [6.026, 4.364, 19.307], [6.123, 6.784, 24.49], [6.117, 5.533, 22.904], [6.05, 5.704, 20.786], [7.876, 9.592, 21.055], [4.334, 6.891, 21.017], [4.373, 0.241, 24.861], [7.817, 1.68, 20.954], [6.124, 8.257, 23.102], [9.475, 2.138, 18.959], [9.611, 5.534, 22.905], [4.332, 3.156, 19.555], [9.538, 0.659, 20.777], [9.623, 3.008, 23.102], [2.623, 1.535, 24.489], [0.885, 8.367, 19.63], [4.373, 5.49, 24.86], [2.714, 1.836, 19.133], [6.005, 1.866, 19.039], [0.865, 4.327, 21.239], [5.452, 5.729, 16.961], [9.796, 5.94, 17.451], [7.85, 10.11, 17.776], [8.885, 2.672, 11.913], [5.868, 9.043, 12.579], [0.067, 6.547, 11.964], [6.931, 9.4, 14.139], [0.13, 5.137, 10.354], [2.622, 7.1, 19.189], [8.924, 3.357, 14.548], [7.385, 0.947, 13.416], [1.994, 6.618, 10.906], [0.108, 4.792, 15.981], [7.944, 1.724, 15.143], [4.605, 4.508, 14.841], [6.647, 0.174, 15.601], [0.255, 3.056, 15.486], [0.879, 7.745, 17.48], [3.237, 9.096, 12.448], [2.847, 8.057, 15.005], [9.03, 4.162, 10.823], [7.052, 6.494, 16.31], [9.512, 0.608, 17.621], [2.996, 1.815, 17.183], [6.391, 7.334, 19.613], [2.586, 9.599, 19.371], [10.173, 4.752, 19.017], [2.644, 7.446, 16.825], [9.736, 7.752, 11.134], [5.648, 4.342, 10.276], [7.21, 2.24, 16.963], [6.314, 7.943, 15.345], [6.129, 0.581, 17.426]]}, "structure_after_r2SCAN": {"cell_angstrom": [10.5, 10.5, 30.0], "elements": "Si O O O O O O Si O Si O O Si O Si Si O O O O O O O Si O Si Si Si O Si O O Si O Si O O O Si Si O O O O O O Si Si O O O O O O Si Si O O O O O Si Si O O O O Si O Si O Si O Hf Hf O Hf Hf Hf O O Hf Hf O O Hf Hf O Hf O O O O O O O Hf O Hf Hf O O O Hf O O O O O O Hf O O Hf O O O Hf O O O Hf O O O Hf O Hf O O O O O O O Hf Hf O Hf Hf O O O O O Mg O O O Nb Nb O O O O O O Mg O O Nb O O O Mg Nb Mg Mg O O O Nb O Mg O O Nb", "tags": "000101010101000101100110101010011100000101101001111000110010110010111110122221212221221211212122211112212211221111111222222112211121212112212111111111111111111111111111111111111", "positions_angstrom": [[4.192, 7.309, 6.204], [10.113, 2.678, 6.88], [5.676, 0.878, 5.082], [4.512, 2.654, 9.737], [7.445, 2.252, 6.588], [6.519, 2.32, 11.178], [2.158, 2.069, 6.359], [4.703, 9.335, 11.54], [2.629, 6.923, 5.977], [2.718, 3.049, 12.621], [1.363, 6.406, 8.305], [4.794, 6.061, 9.94], [7.486, 5.762, 8.539], [6.693, 7.176, 8.426], [5.198, 10.013, 5.901], [7.858, 0.368, 9.478], [8.448, 8.192, 6.338], [7.572, 4.986, 9.927], [8.187, 5.827, 14.723], [10.499, 6.681, 5.937], [5.989, 3.708, 5.214], [2.341, 2.291, 11.195], [2.985, 4.488, 9.958], [3.377, 1.341, 7.154], [1.354, 7.445, 13.142], [1.363, 6.176, 6.677], [8.441, 4.604, 13.696], [5.959, 2.256, 5.965], [3.304, 5.736, 16.482], [1.162, 3.162, 7.04], [6.44, 9.789, 6.923], [4.836, 0.694, 16.747], [1.692, 5.469, 9.605], [8.154, 0.277, 11.031], [8.837, 1.728, 7.185], [5.156, 6.067, 5.845], [8.263, 9.516, 8.741], [6.666, 4.734, 7.585], [5.213, 7.354, 9.042], [5.32, 3.986, 13.316], [4.788, 8.552, 5.298], [1.632, 2.763, 17.001], [2.569, 4.651, 12.411], [4.737, 2.256, 7.065], [6.278, 0.677, 9.199], [1.644, 3.34, 8.596], [6.424, 5.077, 5.991], [7.889, 1.622, 11.924], [1.751, 2.688, 13.882], [3.125, 4.534, 19.171], [8.753, 8.855, 13.554], [8.926, 6.031, 7.855], [8.643, 1.626, 8.793], [3.774, 10.405, 6.571], [5.426, 1.434, 10.328], [4.679, 4.869, 16.308], [4.245, 7.67, 7.802], [7.83, 5.786, 5.49], [5.006, 8.574, 10.128], [1.404, 4.589, 6.354], [5.039, 4.757, 11.907], [2.927, 7.872, 13.282], [8.938, 6.659, 6.345], [8.978, 0.225, 6.573], [9.266, 5.332, 12.478], [2.813, 1.052, 8.652], [3.92, 6.775, 12.625], [2.795, 2.594, 9.638], [4.593, 0.421, 11.199], [3.611, 5.646, 11.439], [4.631, 3.513, 17.157], [8.029, 9.513, 7.13], [4.278, 2.718, 13.124], [10.126, 1.792, 24.31], [4.878, 9.625, 23.208], [1.38, 8.186, 24.733], [6.627, 1.79, 24.31], [8.11, 3.443, 18.385], [10.126, 7.041, 24.308], [4.873, 9.85, 21.069], [3.128, 8.509, 22.916], [8.376, 9.628, 23.212], [3.128, 7.038, 24.306], [1.294, 1.908, 20.605], [1.374, 5.746, 24.675], [1.377, 4.375, 23.207], [10.304, 5.886, 20.608], [8.372, 5.748, 24.682], [3.076, 0.722, 20.601], [1.374, 9.887, 21.128], [8.378, 2.94, 24.736], [8.478, 5.054, 17.33], [6.628, 3.261, 22.92], [4.86, 1.898, 20.864], [8.379, 8.189, 24.736], [4.877, 8.186, 24.734], [8.376, 4.378, 23.21], [4.58, 8.379, 17.32], [8.394, 8.846, 18.988], [6.6, 0.795, 20.606], [6.962, 3.925, 13.366], [3.128, 3.258, 22.915], [4.875, 2.937, 24.734], [4.806, 8.559, 19.408], [8.372, 0.499, 24.684], [10.115, 0.539, 22.725], [10.169, 1.55, 15.764], [6.281, 10.009, 18.926], [1.38, 2.937, 24.734], [3.123, 0.534, 22.724], [3.103, 5.948, 20.603], [8.431, 5.099, 20.948], [9.89, 7.594, 19.591], [1.411, 3.331, 19.104], [10.485, 10.115, 19.018], [4.862, 4.605, 21.074], [1.454, 7.136, 20.933], [1.378, 9.625, 23.208], [10.126, 8.513, 22.92], [6.623, 0.538, 22.724], [1.374, 0.496, 24.677], [4.877, 4.376, 23.207], [3.124, 5.784, 22.723], [8.694, 7.669, 17.191], [6.506, 4.522, 19.161], [6.628, 7.038, 24.309], [6.621, 5.787, 22.722], [6.541, 5.898, 20.601], [8.355, 9.833, 20.888], [4.816, 7.089, 20.816], [4.878, 0.495, 24.68], [8.282, 1.922, 20.725], [6.628, 8.511, 22.921], [9.942, 2.401, 18.773], [10.115, 5.788, 22.723], [4.804, 3.338, 19.397], [10.013, 0.897, 20.598], [10.127, 3.262, 22.92], [3.128, 1.789, 24.307], [1.358, 8.569, 19.487], [4.877, 5.744, 24.679], [3.192, 2.011, 18.957], [6.447, 2.033, 18.863], [1.364, 4.549, 21.075], [5.858, 5.835, 16.856], [10.29, 6.146, 17.26], [8.365, 10.463, 17.825], [9.045, 2.665, 11.792], [5.952, 9.114, 12.547], [0.284, 6.557, 11.86], [7.2, 9.434, 13.976], [0.299, 5.08, 10.338], [3.082, 7.282, 18.999], [9.28, 3.44, 14.419], [7.531, 1.026, 13.367], [2.214, 6.56, 10.764], [0.502, 4.931, 15.804], [8.363, 1.758, 15.001], [4.888, 4.648, 14.718], [7.256, 0.1, 15.574], [0.612, 3.184, 15.354], [1.278, 7.901, 17.356], [3.299, 9.157, 12.358], [3.126, 8.099, 14.885], [9.146, 4.2, 10.762], [7.466, 6.616, 16.247], [10.069, 0.813, 17.503], [3.433, 1.955, 17.006], [6.872, 7.528, 19.429], [3.065, 9.789, 19.195], [10.787, 5.045, 18.835], [3.052, 7.576, 16.738], [10.005, 7.768, 10.989], [5.755, 4.26, 10.18], [7.569, 2.419, 16.738], [6.688, 8.002, 15.231], [6.576, 0.733, 17.242]]}, "run_times": ["melt and quench of 2 cells with the learned potential PET-MAD, 64 runs (177 atoms): 2,523 to 6,088 s each on 4 vCPUs (AMD EPYC, Intel Xeon).", "r²SCAN relaxation, 128 runs (177 atoms): 108 to 919 s each on 16 vCPUs (AMD EPYC, Intel Xeon).", "HSE06 single point, 4 runs (177 atoms): 481 to 632 s each on 16 vCPUs (AMD EPYC)."]}